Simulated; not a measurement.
{"formula": "SrRuO3", "space_group": "R-3c", "property": "orbital make-up of the electronic states", "method": {"name": "r²SCAN, with Löwdin's projections of the states", "program": "our DFT code", "known_error": "In our tests on 61 crystals, our DFT code and VASP agreed within 0.05 eV on a centre and 1 point on a share nine times in ten, but another choice of orbitals often changes a share by 10 to 60% of itself, and typically moves a centre by 0.1 eV, or by 0.3 for an early metal's d and 0.7 for a metal's p."}, "notes": ["Our DFT code projects the states on free atoms' orbitals, made orthogonal by Löwdin's method, and our own script averages over energy, so counts and shares are approximate.", "A shell's centre is the mean energy of the middle 80% of its filled states, over all its element's atoms, and its marks are the means around their 10% and 90% points. Its count includes its share of the bonds, so a formally empty shell has one too.", "What a shell has below the lowest energy that is counted, as in the 2s bands of N, O and F, is left out, so its count can be short.", "Energies are from the Fermi level, and states are counted down to −12 eV. A shell may have gaps between its marks, so its centre is a mean and needn't be a level. Weight in a distant band can pull a mark far out, and the centre too.", "Densities of states are of both spins, and are converged to about 5%, except beside narrow peaks and in dips. Those at the Fermi level are averaged over about 0.1 eV, so beside a steep edge they take in its tail.", "The rest of the states lies in shells that aren't named, such as most elements' outer s, or in no orbital, as between the atoms. Most metals' empty p shells aren't projected on, so their neighbours' counts and shares take in part of that weight.", "The empty d shell of Sr is projected on for the shares, and not for the counts.", "The d shell of Sr is wide enough to take in part of the neighbours' states, so its weight at the Fermi level can be too high.", "The remaining notes are on the crystal's structure and ground state.", "Without a U, r²SCAN can turn an insulating oxide or halide with moments into a metal.", "r²SCAN can give a metal moments that are too large, or that the real one lacks, and can choose the wrong order."], "caution": "The crystal's structure or ground state is in some doubt; see the notes after the results.", "values": {"filled_shells": {"Ru 4d": {"electrons_per_atom": 5.9, "centre_eV": -4.17, "lower_mark_eV": -7.4, "upper_mark_eV": -0.7}, "O 2p": {"electrons_per_atom": 5.0, "centre_eV": -4.47, "lower_mark_eV": -7.1, "upper_mark_eV": -1.9}}, "states_at_the_fermi_level_per_eV_per_atom": 0.23, "mean_states_per_eV_per_atom_in_ranges_from_the_fermi_level": {"−1.5 to 0 eV": 0.4, "−0.3 to 0 eV": 0.2, "0 to 0.3 eV": 0.29, "0 to 1.5 eV": 0.35}, "shares_at_the_fermi_level_percent": {"Ru 4d": 66, "O 2p": 30, "Sr 4d": 2, "the rest": 2}, "states_at_the_fermi_level_per_eV_per_atom_of_its_element": {"Sr 4d": 0.022, "Ru 4d": 0.74, "O 2p": 0.11}}, "structure": {"cell": {"a": 5.598, "c": 13.414}, "sites": [["Sr", "6a", 0, 0, 0.25], ["Ru", "6b", 0, 0, 0], ["O", "18e", 0.4471, 0, 0.25]], "relaxed_in": "r²SCAN", "starting_structure": "a calculated one from the Open Quantum Materials Database"}, "ground_state": {"method": "r²SCAN", "program": "our DFT code", "energy_above_hull_meV_per_atom": 0, "magnetic_order": "ferromagnetic"}, "notes_on_the_results": {"notes": ["Within 1.5 eV of the Fermi level the density of states, per eV and atom and averaged over about 0.1 eV, is highest (0.66) at −0.85 eV. It stays above half of that from −1.43 to −0.58 eV. Within 1.5 eV of the Fermi level it is lowest (0.14) at +1.25 eV.", "The remaining notes are on the crystal's structure and ground state.", "The crystal's relaxation began in space group C2/c with 10 atoms in the primitive cell, and ended within 0.03 Å of the higher symmetry of space group R-3c.", "The ground state leaves out spin–orbit coupling, which is strong on Ru, and can change or remove the moments, and with them the order and any gap."]}, "run_times": {"this_property": ["Our DFT code, r²SCAN single point with density of states, 2 runs (10 atoms, 8×8×8 k-mesh, 15×15×15 k-mesh for the density of states, spin-polarised): 65 to 69 s each on 16 vCPUs (AMD EPYC).", "Of these, the runs added for the analysis of the shells (methods run: r²SCAN) used 18 vCPU-minutes.", "Of these, the runs added for the analysis of the Fermi level (methods run: r²SCAN) used 17 vCPU-minutes.", "A calculation may also rest on runs that weren't added for it."]}}